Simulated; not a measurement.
{"formula": "Sr2FeWO6", "space_group": "P-1", "property": "band gap", "method": {"name": "HSE06, without phonons or spin–orbit coupling, but for the values that name the coupling", "program": "dft", "known_error": "In our tests on 44 magnetic insulators of 3d metals, HSE06 missed the measured gap, mostly an edge of absorption, by 0.7 eV on average, and was usually too wide."}, "notes": ["Those differ slightly, which adds to the error of any difference between the runs, and can by itself fail a check.", "Whether the gap is direct is judged in the zone of the magnetic cell, which is twice as large as the crystal's primitive cell and folds its bands.", "That is with the moments along c, and is only an estimate, since a magnet's band edges may be other states in the two methods.", "The remaining notes are on the crystal's structure and ground state.", "r²SCAN+U can choose the wrong magnetic order, or give one to a crystal that really has none."], "caution": "The crystal's structure or ground state is in some doubt; see the notes after the results.", "structure": {"cell": {"a": 5.578, "b": 5.693, "c": 9.709, "alpha": 89.21, "beta": 73.24, "gamma": 60.29}, "sites": [["Sr", "2i", 0.2516, 0.3795, 0.1265], ["Sr", "2i", 0.2516, 0.8745, 0.6219], ["Fe", "1a", 0, 0, 0], ["Fe", "1g", 0, 0.5, 0.5], ["W", "2i", 0.495, 0.2479, 0.7515], ["O", "2i", 0.211, 0.1439, 0.8463], ["O", "2i", 0.2294, 0.6526, 0.3475], ["O", "2i", 0.2659, 0.5912, 0.8802], ["O", "2i", 0.287, 0.0929, 0.3793], ["O", "2i", 0.2732, 0.4173, 0.6194], ["O", "2i", 0.299, 0.9139, 0.1165]], "relaxed_in": "r²SCAN+U (U = 2.5 eV on Fe and 3 eV on W)", "starting_structure": "a calculated one from the Materials Project"}, "values": {"band_gap_eV": 2.05, "gap_type": "indirect", "least_direct_gap_eV": 2.13, "band_gap_with_spin_orbit_eV": 2.02, "sizes_of_the_largest_moments_within_atomic_spheres_μB": {"Fe": 3.46}}, "measured": ["Measured on Sr2FeWO6 (P21/c): ordered moment 3.86 μB (for Fe, 10 K, neutron powder diffraction)."], "ground_state": {"method": "r²SCAN+U", "program": "dft", "energy_above_hull_meV_per_atom": 0, "band_gap_eV": 1.71, "band_gap_with_spin_orbit_eV": 1.68, "magnetic_order": "antiferromagnetic"}, "notes_on_the_results": {"notes": ["The gap with spin–orbit coupling is HSE06's, less the 0.03 eV that the coupling takes from the gap in r²SCAN+U on this structure.", "The remaining notes are on the crystal's structure and ground state.", "The lowest calculated mixture of competing phases rests on the fitted energy of Fe, with which that metal's compounds are usually off by 0.1 eV for each of its atoms, and seldom by over 0.3. Alloys and other metal-rich compounds of Fe are left out in r²SCAN+U, and one of them might lower the mixture."]}, "run_times": {"this_property": ["HSE06 single point with band energies (40 atoms, 18 k-points, bands at 7 k-points, spin-polarised): 1.9 min on 32 vCPUs (AMD EPYC).", "PBEsol+U single point, 2 runs (40 atoms, 8 k-points, spin-polarised): 23 to 28 s each on 4 vCPUs (AMD EPYC).", "PBEsol+U search for the lowest filling of the orbitals (40 atoms, 8 k-points, spin-polarised, light settings): 91 s on 4 vCPUs (AMD EPYC).", "HSE06 single point with band energies (40 atoms, 18 k-points, bands at 7 k-points, spin-polarised): 16 min on 32 vCPUs (AMD EPYC).", "Together these used 9.7 vCPU-hours."]}}